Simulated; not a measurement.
{"formula": "Sc2Cr2C3", "space_group": "C2/m", "property": "altermagnetism and spin splitting", "method": {"name": "r²SCAN", "program": "dft", "known_error": "Its classing of a given order agreed with a second analysis for all 137 antiferromagnets in our tests, so it is as sure as the calculated order and structure."}, "notes": ["In the calculated order, spins are opposed in all of the Cr–Cr pairs at 2.60 Å and in none at 3.17 Å. The real crystal's pattern can be another.", "The remaining notes are on the crystal's structure and ground state.", "r²SCAN puts the magnetic metals Cr, Fe and Co too low in energy beside many of their compounds, so one that has been made can seem unstable, most of all where that element is among its competing phases."], "caution": "The crystal's structure or ground state is in some doubt; see the notes after the results.", "values": {"is_altermagnet": false, "largest_spin_moment_within_a_sphere_μB": 0.41}, "structure": {"cell": {"a": 10.368, "b": 3.165, "c": 5.273, "beta": 108.33}, "sites": [["Sc", "4i", 0.386, 0, 0.6867], ["Cr", "4i", 0.1508, 0, 0.8767], ["C", "2a", 0, 0, 0], ["C", "4i", 0.2773, 0, 0.2453]], "relaxed_in": "r²SCAN", "starting_structure": "a calculated one, made by putting other elements into a structure from the Materials Project or the Crystallography Open Database and relaxing it with the learned potential PET-OMat"}, "ground_state": {"method": "r²SCAN", "program": "dft", "energy_above_hull_meV_per_atom": 29, "magnetic_order": "antiferromagnetic", "kind_of_order_is_decided_in_this_method": false}, "notes_on_the_results": {"notes": ["It isn't an altermagnet, since an inversion takes one spin's atoms to the other's, which makes the two spins' bands the same at every k-point. None of the orders that were searched is one.", "The remaining notes are on the crystal's structure and ground state.", "The crystal lies 29 meV per atom above another structure of this formula, one built by analogy with a form of Sc₂V₂C₃, in space group C2/m too but with its atoms arranged differently.", "The magnetic order is undecided, since the lowest states are too close to rank with confidence. DFT often gives a metal weak moments that the real one lacks, so this one's may not be real."]}}